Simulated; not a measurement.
{"formula": "Ba2CeWO6", "space_group": "P-1", "property": "effective masses", "method": {"name": "r²SCAN+U without spin–orbit coupling or phonons, as the bare bands' conductivity masses, averaged over each edge's carriers at 300 K", "program": "The DFT code and BoltzTraP2 26.3.1"}, "notes": ["A carrier's mass is the harmonic mean over directions.", "The distance to the next band is the least at one k-point, among the states within 0.1 eV of the edge.", "Spin–orbit coupling on its heavy atoms can change the masses markedly.", "The moments are held in their order, which a real crystal may have lost at 300 K. Another order, even of nearly the same energy, can halve or double a heavy mass.", "Values are capped at 50 mₑ. A heavier mass is only rough, and the interpolation's noise can make it far too light.", "These masses can depend strongly on the U, and with the same U two codes differed by a quarter in one of our tests. Real carriers in such a crystal may hop as small polarons, which are left out.", "The remaining notes are on the crystal's structure and ground state.", "An order of f orbitals can distort a crystal far more here than it really does.", "The gap in r²SCAN+U may be too narrow, but a U on Mo or W can also open a gap in a crystal that is really a metal.", "The magnetic orders were compared without spin–orbit coupling, which is strong on W, and can change which is lowest.", "r²SCAN+U can choose the wrong magnetic order, or give one to a crystal that really has none."], "caution": "Some of these results are doubtful; see the notes after them.", "values": {"electron_mass_mₑ": 0.96, "electron_masses_by_direction_mₑ": {"at 11° from [1−10]": 0.64, "at 11° from [110]": 0.71, "normal to the ab plane": 6.7}, "electron_density_of_states_mass_mₑ": 1.9, "effective_density_of_conduction_states_at_300_K_per_cm3": 6.4e+19, "distance_to_the_next_conduction_band_of_its_spin_eV": 0.1, "hole_mass_mₑ": "over 50", "hole_masses_by_direction_mₑ": {"at 16° from c": "over 50", "at 15° from the normal to the bc plane": "over 50", "at 20° from the normal to the ac plane": "over 50"}, "hole_density_of_states_mass_mₑ": 38, "effective_density_of_valence_states_at_300_K_per_cm3": 5.8e+21, "distance_to_the_next_valence_band_of_its_spin_eV": 0.74}, "structure": {"cell": {"a": 6.018, "b": 6.069, "c": 6.091, "alpha": 59.88, "beta": 60, "gamma": 88.98}, "sites": [["Ba", "2i", 0.2452, 0.7405, 0.5077], ["Ce", "1a", 0, 0, 0], ["W", "1e", 0.5, 0.5, 0], ["O", "2i", 0.226, 0.3051, 1.0056], ["O", "2i", 0.2479, 0.3019, 0.4638], ["O", "2i", 0.3389, 0.7828, 0.9515]], "relaxed_in": "r²SCAN+U (U = 1 eV on Ce and 3 eV on W)", "starting_structure": "a calculated one from the Alexandria database"}, "ground_state": {"method": "r²SCAN+U", "program": "dft", "energy_above_hull_meV_per_atom": 21, "magnetic_order": "antiferromagnetic"}, "notes_on_the_results": {"notes": ["Holes: 2800 mₑ at 16° from c, 3500 at 15° from the normal to the bc plane and 5300 at 20° from the normal to the ac plane, with a harmonic mean of 3600. Their density-of-states mass, with all bands and valleys, is 37.6 mₑ. At the edge's own wavevector, the next band of its spin lies 0.79 eV lower. Among the states within 0.1 eV of the edge, that vertical distance falls to about 0.74 eV.", "HSE06 puts a band edge in another valley, so the masses may differ from these.", "The gap of these bands, 0.44 eV, is well under HSE06's, 1.06, but HSE06 can overstate the gaps of such compounds, so either may be the nearer.", "The real crystal may be a metal, without these band edges.", "The conduction band may be cerium's 4f, which r²SCAN misplaces.", "The magnetic cell is twice as large as the crystal's primitive cell. That folds the bands, so the next band can be the same one, brought from another wavevector.", "The remaining notes are on the crystal's structure and ground state.", "One compound that might be among its lowest competing phases, Ce₁₆O₂₇ (from the Materials Project, space group P1, with 86 atoms in its primitive cell), went uncalculated, so the energy above the hull may be too low.", "The lowest calculated mixture of competing phases rests on the fitted energy of W, with which that metal's compounds are usually off by 0.1 eV for each of its atoms, and seldom by over 0.3. Alloys and other metal-rich compounds of W are left out in r²SCAN+U, and one of them might lower the mixture."], "on_the_method": {"known_error": "We have no test on magnets or on bands as narrow as its holes', whose masses depend strongly on the functional and the U, and whose real carriers often hop as small polarons."}}, "run_times": {"this_property": ["r²SCAN+U single point with band energies, 6 runs (20 atoms, 108 k-points, spin-polarised): from 88 s (bands at 320 k-points) to 3.0 min (bands at 302 k-points) on 16 vCPUs, summing to 13 min.", "BoltzTraP2, band interpolation and Boltzmann transport (20 atoms, 8 bands, 612 irreducible k-points): 11 s on 4 vCPUs (Intel Xeon).", "Together these used 3.5 vCPU-hours."]}}